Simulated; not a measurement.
{"material": "amorphous SiO₂", "defect": "Sb in place of Si", "method": "These results are calculated by density functional theory, in the hybrid HSE06 unless a key names another functional. The film is modelled by 6 periodic cells, with no surface, which were chosen from 12 for a low energy, a wide gap and few dangling bonds. First the learned potential PET-MAD-S 1.6 quenched them from the melt at about 80 K/ps, with springs to keep hot anions from pairing. r²SCAN then aged each by keeping whichever of over 100 local disturbances lowered it, and r²SCAN+rVV10 relaxed it to zero stress. Plain r²SCAN then relaxed its atoms once more. Each site is a random Si atom of a cell. The film only relaxes about the defect, and isn't melted or annealed with it, so an impurity that was there during growth may be bonded otherwise. Our plane-wave PAW DFT code relaxed each charge at fixed volume and spin, first in r²SCAN (500 eV) from distorted starts and from the neighbouring charges' structures, and then in HSE06 (450 eV) from the best of those, at the k-point (¼, ¼, ¼), with Γ too for the band edges. Spin–orbit coupling and zero-point motion are left out. Charged cells have Kumagai and Oba's correction, and vertical levels that of Gake et al., both in our own code, with the film's dielectric constants from perturbation theory in r²SCAN, at Γ in one to three of its cells.", "known_error": "In our tests, mostly on vacancies, H and main-group guests in oxides and nitrides, a site's thermodynamic level in HSE06 moved by 0.05 eV in VASP at the same structures (root mean square), by 0.2 in a cell four times as large, and by 0.2 with 60% more starts, which moved a mean of six sites by 0.1. Most hardly moved, and a few by 1 eV or more. Those starts moved HSE06's vertical levels by 0.4 eV, and formation energies in both HSE06 and r²SCAN by 0.2, apart from two sites in Si₃N₄. Where we compared them, HSE06's gaps of such cells lay from about 1.5 eV under measured ones (SiO₂ and AlN) to about 1 over (Nb₂O₅), so whether a level near an edge is in a real film's gap isn't settled.", "check_against_measurements": "In HSE06, eleven vertical levels in amorphous oxides were 0.9 eV from measured absorption, photoemission and detrapping energies (root mean square), which misses our bar of 0.6, though an absorption also has the attraction that these leave out. The error in a change was 1.2 eV, against 2.1 for predicting none. HSE06's thermodynamic levels in two silicate glasses failed against redox potentials in melts: under 80% of pairs were in order, and changes were worse than predicting none. A melt compensates each charge and these cells don't, and the errors follow the defect's charge, by about 1 eV for each unit.", "warnings": ["Some of these results are doubtful; see the notes after them."], "definitions": "A level is the Fermi level at which two relaxed charges are equal in energy, whatever barrier lies between them. A vertical level keeps the atoms of its first charge, and has no attraction between electron and hole. Each method's edges are its own highest filled and lowest empty levels of the same cell with nothing added. They can be tail states, and they and the film's own traps can lie on the miscoordinated atoms that a fast quench leaves. U is the level at which a charge gains an electron less that at which it loses one. It is given only at sites where every carrier is on or beside the defect, and the spin on the Sb changes in both steps with no bond between anions made or broken, so its mean needn't be the difference of the mean levels. A carrier counts as spread if under about half of it lies in a sphere of 15 atoms' volume. So small a cell can't hold a shallow, hydrogen-like state. A state with no unpaired electron is spin-restricted. Each method has its own state of each charge, which is the lowest that it found, except that one with a spread carrier has to be 0.7 eV lower to count, and one with a carrier trapped elsewhere 0.5 eV. Charges that weren't tried can be lower, as the film itself can trap further carriers. A bond is any contact within 0.45 Å of the covalent radii's sum that no third atom bridges at over 80°. Formation energies have the Fermi level at the method's own valence edge, and exchange atoms with rhombohedral Sb and Si. They leave out what the glass itself gained, where undoing the defect shows a gain. If the Sb held all the change, its formal valence would be the charge plus 4. An atom's spin or share is that in its Voronoi cell.", "charges_tried": ["+1", "0", "−1"], "site": "5 of 6", "place_angstrom": [8.08, 4.83, 4.62], "bonds_of_the_Si_that_was_there_in_r2scan": "O at 1.60, O at 1.60, O at 1.60, O at 1.61 Å", "the_host_cells_atoms_by_number_of_bonds_in_r2scan": {"O": {"2": 72}, "Si": {"4": 36}}, "structure_before_relaxing_made_from_the_r2scan_host": {"lattice_angstrom": [[11.877, -0.06, -0.297], [-0.068, 11.385, -0.465], [-0.317, -0.476, 11.243]], "positions_angstrom": {"O1": [5.76, 6.25, 10.24], "O2": [6.48, -0.36, 7.38], "O3": [9.84, 4.15, 0.96], "O4": [4.8, 6.81, 7.69], "O5": [5.25, 3.54, -0.12], "O6": [11.4, 9.49, 7.95], "O7": [1.22, 1.02, 10.57], "O8": [0.94, 4.47, 8.99], "O9": [3.06, 2.71, 9.34], "O10": [4.76, 6.53, 3.7], "O11": [6.75, 5.13, 1.15], "O12": [8.39, 1.08, 6.36], "O13": [3.46, 5.29, 9.33], "O14": [11.2, 0.19, 5.59], "O15": [4.84, 10.05, 8.8], "O16": [8.43, 9.53, -0.23], "O17": [0.31, 7.93, 6.27], "O18": [10.52, 5.15, 7.31], "O19": [1.69, 4.62, 3.09], "O20": [1.73, 10.85, 5.32], "O21": [11.64, 9.66, 3.37], "O22": [7.74, 4.56, 10.16], "O23": [7.79, 10.16, 4.8], "O24": [3.38, 1.71, 6.04], "O25": [1.14, 8.69, 1.66], "O26": [3.09, -0.08, 7.99], "O27": [7.16, 10.96, 9.42], "O28": [11.54, 10.78, 1.01], "O29": [11.13, 3.67, 3.34], "O30": [5.88, 9.14, 3.41], "O31": [1.48, 3.14, 5.09], "O32": [8.21, 7.13, 0.59], "O33": [2.55, 6.49, 1.58], "O34": [5.38, 1.32, 9.15], "O35": [4.0, 4.14, 4.92], "O36": [0.9, 0.68, 3.74], "O37": [10.39, 8.42, 1.27], "O38": [9.08, 2.22, 2.79], "O39": [0.43, 2.06, 1.6], "O40": [10.5, 5.2, 9.89], "O41": [5.85, 4.47, 8.34], "O42": [8.43, 3.48, 5.41], "O43": [0.14, 6.98, 8.76], "O44": [8.76, 6.06, 5.4], "O45": [2.18, 11.55, 1.0], "O46": [9.72, 10.61, 9.69], "O47": [0.37, 5.49, 5.24], "O48": [2.37, 10.06, 9.78], "O49": [11.27, 2.87, 10.47], "O50": [2.61, 6.65, 6.09], "O51": [4.87, 4.12, 2.52], "O52": [2.78, 4.05, 7.15], "O53": [8.74, 4.79, 3.16], "O54": [9.83, 7.63, 7.18], "O55": [2.08, 3.88, 0.6], "O56": [8.58, 0.67, 0.89], "O57": [3.46, 8.61, 2.96], "O58": [8.94, 10.24, 7.17], "O59": [8.21, 9.15, 2.38], "O60": [2.93, 8.65, 7.65], "O61": [7.23, 0.16, 3.11], "O62": [4.5, 8.36, 5.51], "O63": [6.49, 4.88, 4.53], "O64": [12.04, 5.45, 0.88], "O65": [10.86, 0.6, 8.24], "O66": [10.53, 2.55, 6.63], "O67": [8.22, 3.13, 7.99], "O68": [8.02, 5.79, 7.86], "O69": [1.38, 7.4, 3.87], "O70": [1.12, 1.52, 7.31], "O71": [4.06, 1.26, -0.15], "O72": [6.72, 2.42, 1.75], "Si73": [2.38, 0.64, 6.76], "Si74": [1.17, 6.89, 5.38], "Si75": [5.0, 4.93, 3.92], "Si76": [8.91, 2.57, 6.63], "Si77": [0.38, 11.02, 4.43], "Si78": [1.68, 5.13, 1.58], "Si79": [2.34, -0.01, 11.17], "Si80": [4.96, 5.73, 8.9], "Si81": [11.41, 1.22, 6.86], "Si82": [0.97, 2.71, 0.21], "Si83": [2.16, 7.78, 2.51], "Si84": [0.64, 4.23, 4.26], "Si85": [2.52, 4.12, 8.73], "Si86": [3.27, 9.99, 8.44], "Si87": [7.87, 1.35, 2.16], "Si88": [11.62, 9.34, 1.76], "Si89": [11.41, 7.98, 7.39], "Si90": [5.91, 3.77, 1.33], "Si91": [10.19, 10.55, 8.15], "Si92": [8.62, 11.03, -0.79], "Si93": [7.47, 4.44, 8.57], "Si94": [5.99, -0.18, 8.91], "Si95": [4.7, 8.15, 3.91], "Si96": [9.28, 6.15, 6.92], "Si97": [3.75, 7.59, 6.74], "Si98": [-0.37, 5.43, 8.9], "Si99": [9.73, 3.69, 2.53], "Si100": [0.83, 0.6, 2.14], "Si101": [4.27, 1.99, 10.14], "Si102": [7.25, 6.03, -0.09], "Si103": [7.87, 10.96, 6.2], "Si104": [8.8, 8.56, 1.0], "Si105": [10.65, 4.21, 11.17], "Si106": [7.23, 10.04, 3.3], "Si107": [2.95, 3.27, 5.77], "Sb108": [8.08, 4.83, 4.62]}}, "gap_in_hse06_ev": 7.45, "gap_in_r2scan_ev": 6.3, "levels": [{"charges": "+1/0", "above_valence_edge_in_hse06_ev": 2.66, "below_conduction_edge_in_hse06_ev": 4.79, "above_valence_edge_in_r2scan_ev": 1.63}, {"charges": "0/−1", "above_valence_edge_in_hse06_ev": 2.51, "below_conduction_edge_in_hse06_ev": 4.94, "above_valence_edge_in_r2scan_ev": 1.65}, {"charges": "+1/−1", "above_valence_edge_in_hse06_ev": 2.58, "below_conduction_edge_in_hse06_ev": 4.86, "above_valence_edge_in_r2scan_ev": 1.64}], "vertical_levels": [{"from_charge": "+1", "to_charge": "0", "above_valence_edge_in_hse06_ev": 5.06, "below_conduction_edge_in_hse06_ev": 2.39}, {"from_charge": "0", "to_charge": "+1", "above_valence_edge_in_hse06_ev": 0.65, "below_conduction_edge_in_hse06_ev": 6.79}, {"from_charge": "0", "to_charge": "−1", "above_valence_edge_in_hse06_ev": 5.17, "below_conduction_edge_in_hse06_ev": 2.28}, {"from_charge": "−1", "to_charge": "0", "above_valence_edge_in_hse06_ev": 0.96, "below_conduction_edge_in_hse06_ev": 6.49}], "u_by_charge_in_hse06_ev": {"0": -0.15}, "states_in_hse06": [{"charge": "+1", "unpaired_electrons": 0, "lowest_of_the_charges_tried_at_fermi_levels": "below 2.58 eV", "formation_energy_in_r2scan_ev": 4.98, "correction_included_in_hse06_ev": 0.59, "bonds_of_the_added_Sb": "O at 1.82, O at 1.83, O at 1.84, O at 1.86 Å", "unpaired_electrons_tried_in_either_method": [0], "starts": {"HSE06": 1, "r²SCAN": 9}, "largest_force_ev_per_angstrom": 0.013, "relaxed_positions_of_atoms_that_moved_over_0.15_angstrom": {"O22": [7.79, 4.71, 10.1], "O35": [3.84, 4.16, 4.81], "O38": [8.97, 2.32, 2.79], "O42": [8.57, 3.43, 5.45], "O44": [8.98, 6.4, 5.41], "O53": [8.82, 4.95, 2.92], "O54": [9.85, 7.67, 7.47], "O63": [6.28, 4.76, 4.68], "O68": [7.99, 5.7, 7.65], "Si75": [4.85, 4.95, 3.86], "Si96": [9.36, 6.24, 7.02]}}, {"charge": "0", "unpaired_electrons": 1, "carriers": "on or beside the defect", "formation_energy_in_r2scan_ev": 6.61, "bonds_of_the_added_Sb": "O at 1.89, O at 1.90, O at 1.96, O at 1.97 Å", "atoms_with_most_spin": [{"atom": "Sb108", "spin": 0.44}, {"atom": "O63", "spin": 0.22, "from_the_added_atom_angstrom": 2.0, "bonds": "Si at 1.61, Sb at 1.96 Å"}, {"atom": "O44", "spin": 0.22, "from_the_added_atom_angstrom": 2.0, "bonds": "Si at 1.61, Sb at 1.97 Å"}], "unpaired_electrons_tried_in_either_method": [1], "starts": {"HSE06": 1, "r²SCAN": 12}, "largest_force_ev_per_angstrom": 0.043, "relaxed_positions_of_atoms_that_moved_over_0.15_angstrom": {"O10": [4.94, 6.42, 3.75], "O17": [0.27, 7.88, 6.41], "O18": [10.69, 5.24, 7.41], "O22": [7.81, 4.72, 10.12], "O31": [1.31, 3.1, 5.15], "O35": [3.76, 4.12, 4.77], "O38": [8.85, 2.38, 2.81], "O42": [8.53, 3.71, 5.52], "O43": [0.3, 7.04, 8.94], "O44": [9.27, 6.4, 5.43], "O51": [4.62, 4.17, 2.27], "O53": [8.79, 5.05, 3.05], "O54": [9.91, 7.68, 7.59], "O63": [6.27, 4.2, 4.23], "O68": [8.09, 5.75, 7.68], "O72": [6.54, 2.4, 1.68], "Si75": [4.84, 4.78, 3.77], "Si89": [11.5, 8.04, 7.59], "Si96": [9.47, 6.25, 7.02], "Si98": [-0.25, 5.5, 9.02], "Sb108": [7.86, 5.27, 4.67]}}, {"charge": "−1", "unpaired_electrons": 0, "carriers": "on or beside the defect", "lowest_of_the_charges_tried_at_fermi_levels": "above 2.58 eV", "formation_energy_in_r2scan_ev": 8.26, "correction_included_in_hse06_ev": 0.24, "bonds_of_the_added_Sb": "O at 1.93, O at 1.95, O at 1.97 Å", "unpaired_electrons_tried_in_either_method": [0, 2], "starts": {"HSE06": 1, "r²SCAN": 21}, "largest_force_ev_per_angstrom": 0.021, "relaxed_positions_of_atoms_that_moved_over_0.15_angstrom": {"O1": [5.84, 6.07, 10.25], "O2": [6.55, -0.49, 7.54], "O3": [9.31, 5.61, 0.38], "O4": [4.81, 7.05, 7.86], "O5": [5.38, 3.45, -0.07], "O6": [11.18, 9.14, 8.36], "O7": [0.93, 1.36, 10.59], "O8": [0.99, 4.27, 8.79], "O9": [3.19, 2.78, 9.28], "O10": [4.92, 6.52, 3.8], "O11": [7.02, 5.04, 1.05], "O12": [8.29, 0.95, 6.23], "O15": [4.7, 10.16, 8.9], "O16": [8.82, 9.66, -0.23], "O18": [10.64, 4.94, 6.97], "O19": [0.51, 4.83, 2.97], "O22": [7.75, 4.63, 9.7], "O23": [7.72, 10.02, 4.87], "O24": [3.47, 1.74, 5.82], "O26": [3.16, 0.08, 7.82], "O27": [7.08, 10.89, 9.62], "O28": [11.43, 10.63, 1.01], "O29": [11.25, 3.12, 4.32], "O31": [2.0, 3.47, 4.6], "O32": [7.83, 7.47, 0.51], "O33": [2.39, 6.34, 1.89], "O35": [4.53, 4.11, 4.98], "O37": [10.33, 8.28, 1.41], "O38": [9.13, 1.76, 3.28], "O39": [0.02, 1.95, 1.62], "O40": [10.49, 5.17, 9.42], "O41": [5.72, 4.61, 8.07], "O42": [8.86, 3.32, 5.32], "O43": [0.32, 6.75, 8.53], "O44": [9.34, 6.15, 4.96], "O45": [1.94, 11.65, 0.81], "O46": [9.69, 11.01, 9.62], "O47": [0.55, 5.46, 5.48], "O48": [2.08, 10.4, 9.54], "O49": [10.75, 3.11, 10.87], "O50": [2.66, 6.74, 6.22], "O51": [4.99, 4.22, 2.44], "O52": [2.91, 4.02, 7.01], "O53": [9.37, 4.33, 2.91], "O54": [9.83, 7.38, 7.18], "O55": [1.66, 3.93, 0.82], "O56": [8.61, 0.74, 1.02], "O59": [8.25, 9.3, 2.37], "O60": [2.89, 8.84, 7.6], "O61": [7.06, 0.13, 3.17], "O63": [6.91, 4.91, 4.12], "O64": [11.92, 5.93, 0.46], "O65": [11.41, 0.14, 8.14], "O66": [10.39, 2.23, 7.13], "O67": [7.87, 2.99, 7.74], "O68": [8.01, 5.53, 7.19], "O69": [1.34, 7.45, 4.05], "O70": [1.15, 1.67, 7.05], "O71": [3.85, 1.39, -0.2], "O72": [6.88, 2.47, 1.93], "Si73": [2.42, 0.75, 6.58], "Si74": [1.19, 6.93, 5.55], "Si75": [5.33, 4.95, 3.85], "Si76": [8.85, 2.4, 6.63], "Si78": [1.2, 5.28, 1.6], "Si79": [2.06, 0.27, 11.02], "Si82": [0.51, 2.86, 0.37], "Si83": [2.11, 7.74, 2.67], "Si84": [0.59, 4.22, 4.44], "Si85": [2.61, 4.11, 8.58], "Si86": [3.18, 10.2, 8.36], "Si87": [7.89, 1.29, 2.36], "Si89": [11.35, 7.83, 7.45], "Si90": [6.08, 3.77, 1.33], "Si92": [8.7, 11.17, -0.72], "Si93": [7.33, 4.45, 8.18], "Si96": [9.42, 5.95, 6.54], "Si97": [3.78, 7.73, 6.83], "Si98": [-0.29, 5.24, 8.57], "Si99": [9.67, 3.14, 3.93], "Si100": [0.63, 0.54, 2.06], "Si102": [7.66, 5.97, -0.18], "Si105": [10.36, 4.71, 10.95], "Si107": [3.26, 3.35, 5.6], "Sb108": [8.37, 5.94, 3.28]}}], "notes_on_the_results": {"warnings": ["HSE06 often shares a hole between two O in silica, as at five of our six sites of Al there, where spin resonance finds it on one."]}}